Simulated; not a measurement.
{"formula": "Y4CSe", "space_group": "C2/c", "property": "plasma frequency and Fermi velocity", "method": {"name": "r²SCAN", "program": "The DFT code and BoltzTraP2 26.3.1", "known_error": "In our tests on 28 metals, its plasma frequencies missed the measured ones by 13% in the median and were mostly too high, most of all in the magnets Fe and FeSn, at 1.7 and 2.6 times the measured."}, "notes": ["BoltzTraP2 interpolated the bands from 556 irreducible k-points. The sums over the Fermi surface are at 300 K, without spin–orbit coupling. The plasma frequency is Drude's, unscreened. All electrons are taken to have one mean free path λ, which isn't calculated. Correlations that make electrons heavier are left out.", "These are the figures of the magnetic order that is given, and can change much with that order."], "caution": "The crystal's structure or ground state is in some doubt; see the notes after the results.", "structure": {"cell": {"a": 7.738, "b": 14.916, "c": 6.488, "beta": 124.35}, "sites": [["Y", "8f", 0.2079, 0.1853, 0.2365], ["Y", "8f", 0.2139, 0.0585, 0.7119], ["C", "4e", 0, 0.0633, 0.25], ["Se", "4e", 0, 0.5709, 0.25]], "relaxed_in": "r²SCAN", "starting_structure": "a calculated one from the Alexandria database"}, "values": {"plasma_frequency_eV": 1.79, "rms_fermi_velocity_1e5_m_per_s": 2.4, "resistivity_times_mean_free_path_1e-16_ohm_m2": 39.4, "lowest_plasma_frequency_eV": 0.81, "highest_plasma_frequency_eV": 2.37, "resistivity_times_mean_free_path_along_best_axis_1e-16_ohm_m2": 22.4, "resistivity_times_mean_free_path_along_worst_axis_1e-16_ohm_m2": 137}, "ground_state": {"method": "r²SCAN", "program": "dft", "energy_above_hull_meV_per_atom": 76, "magnetic_order": "antiferromagnetic", "kind_of_order_is_decided_in_this_method": false}, "notes_on_the_results": {"notes": ["The plasma frequency is 2.37 eV along a, 1.84 normal to the ab plane and 0.81 along b, with a root mean square of 1.79. On their own k-mesh, these sums have 0.55 states per eV and atom at the Fermi level.", "The resistivity times λ is 22.4 × 10⁻¹⁶ Ω m² at 2° from a, 41.3 at 2° from the normal to the ab plane and 137 along b, with a harmonic mean of 39.4.", "The remaining notes are on the crystal's structure and ground state.", "The magnetic order is undecided, since the lowest states are too close to rank with confidence. Only some starts reach its moments, and DFT often gives such a metal moments that the real one lacks, so this one's may not be real."]}, "run_times": {"this_property": ["r²SCAN single point with band energies, 5 runs (12 atoms, 320 k-points, spin-polarised): from 82 s (bands at 75 k-points) to 1.9 min (bands at 320 k-points) on 16 vCPUs (AMD EPYC), summing to 8.2 min.", "BoltzTraP2, band interpolation and Boltzmann transport, 3 runs (12 atoms, 10 bands): from 4 s (75 irreducible k-points) to 6 s (556 irreducible k-points) on 4 vCPUs (AMD EPYC), summing to 15 s.", "Together these used 2.2 vCPU-hours."]}}